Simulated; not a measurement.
{"formula": "ZnGa4As4S", "space_group": "R3m", "property": "quasiparticle band gap", "method": {"name": "G₀W₀ from r²SCAN, without phonons or spin–orbit coupling, but for the values that name the coupling", "program": "dft", "known_error": "In our tests on 44 semiconductors without heavy atoms, none an oxide, G₀W₀ from r²SCAN missed the measured band gap by 0.15 eV on average, and was more often too wide."}, "notes": ["For the gap with spin–orbit coupling, each band edge is moved as the coupling moves it in r²SCAN.", "The DFT code gives the quasiparticle levels, and our own scripts extrapolate them in plane waves and k-points and interpolate them onto a denser mesh of k-points."], "structure": {"cell": {"a": 3.977, "c": 48.6}, "sites": [["Zn", "3a", 0, 0, 0], ["Ga", "3a", 0, 0, 0.1994], ["Ga", "3a", 0, 0, 0.3978], ["Ga", "3a", 0, 0, 0.6003], ["Ga", "3a", 0, 0, 0.7985], ["As", "3a", 0, 0, 0.1486], ["As", "3a", 0, 0, 0.5496], ["As", "3a", 0, 0, 0.7477], ["As", "3a", 0, 0, 0.9505], ["S", "3a", 0, 0, 0.3501]], "relaxed_in": "r²SCAN", "starting_structure": "a calculated one, made by putting other elements into a structure from the Materials Project or the Crystallography Open Database and relaxing it with the learned potential PET-OMat"}, "values": {"band_gap_eV": 1.55, "gap_type": "direct", "valence_top_at": "Γ", "conduction_bottom_at": "Γ", "least_direct_gap_eV": 1.55, "numerical_error_eV": 0.07, "quasiparticle_weight_at_valence_top": 0.78, "quasiparticle_weight_at_conduction_bottom": 0.79, "gap_between_the_same_states_in_r²SCAN_eV": 1.04, "gap_between_the_same_states_with_bare_exchange_eV": 6.3, "band_gap_with_spin_orbit_eV": 1.45, "least_direct_gap_with_spin_orbit_eV": 1.45}, "ground_state": {"method": "r²SCAN", "program": "dft", "energy_above_hull_meV_per_atom": 22, "band_gap_eV": 1.04, "magnetic_order": "none"}, "notes_on_the_results": {"notes": ["On 64 k-points, with the screening and the empty bands cut off at 100 eV, G₀W₀'s gap is an unconverged 1.63 eV. Extrapolating the mesh, from 25 and 64 points, changes that by +0.04 eV. Extrapolating the basis, by runs with harder PAW files and cutoffs of up to 260 eV on a coarser mesh, and by a remainder that is fitted to higher cutoffs in small cells, changes it by −0.11 eV. The numerical error is about ±0.07 eV, mostly from the basis."]}, "run_times": {"this_property": ["G₀W₀@r²SCAN quasiparticle energies with their ground state, 4 runs (10 atoms): from 13 s (4 k-points, 569 bands, 100 eV screening cutoff) to 53 s (25 k-points, 569 bands, 100 eV screening cutoff) on 4 vCPUs (AMD EPYC), summing to 2.5 min.", "G₀W₀@r²SCAN quasiparticle energies with their ground state, 2 runs (10 atoms): 35 s (64 k-points, 569 bands, 100 eV screening cutoff) and 35 s (4 k-points, 2,197 bands, 260 eV screening cutoff) on 16 vCPUs (AMD EPYC).", "r²SCAN single point with band energies (10 atoms, 49 k-points, bands at 4 k-points): 10 s on 4 vCPUs (AMD EPYC).", "r²SCAN+SOC single point with band energies (10 atoms, 49 k-points, with a search for the band edges over many further k-points): 12 s on 16 vCPUs (AMD EPYC).", "Together these used 32 vCPU-minutes."]}}